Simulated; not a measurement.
{"formula": "KOs2O6", "space_group": "Fd-3m", "property": "orbital make-up of the electronic states", "method": {"name": "r²SCAN, with Löwdin's projections of the states", "program": "our DFT code", "known_error": "In our tests on 61 crystals, our DFT code and VASP agreed within 0.05 eV on a centre and 1 point on a share nine times in ten, but another choice of orbitals often changes a share by 10 to 60% of itself, and typically moves a centre by 0.1 eV, or by 0.3 for an early metal's d and 0.7 for a metal's p."}, "notes": ["Our DFT code projects the states on free atoms' orbitals, made orthogonal by Löwdin's method, and our own script averages over energy, so counts and shares are approximate.", "A shell's centre is the mean energy of the middle 80% of its filled states, over all its element's atoms, and its marks are the means around their 10% and 90% points. Its count includes its share of the bonds, so a formally empty shell has one too.", "What a shell has below the lowest energy that is counted, as in the 2s bands of N, O and F, is left out, so its count can be short.", "Energies are from the Fermi level, and states are counted down to −12 eV, or −17 for K 3p. A shell may have gaps between its marks, so its centre is a mean and needn't be a level. Weight in a distant band can pull a mark far out, and the centre too.", "Densities of states are of both spins, and are converged to about 5%, except beside narrow peaks and in dips. Those at the Fermi level are averaged over about 0.1 eV, so beside a steep edge they take in its tail.", "The empty d shell of K isn't projected on, though those of Ca, Sr and Ba are. So the other atoms' figures take in part of that weight, and can read up to about a fifth higher than they would beside one of those three.", "The rest of the states lies in shells that aren't named, such as most elements' outer s, or in no orbital, as between the atoms. Most metals' empty p shells aren't projected on, so their neighbours' counts and shares take in part of that weight.", "These states are calculated without spin–orbit coupling, which would split Os 5d.", "The remaining notes are on the crystal's structure and ground state.", "A real form can lie above another if it is made at high pressure or temperature. DFT can also misrank two forms, as r²SCAN puts rutile above anatase, and hcp Co above bcc.", "Without a U, r²SCAN can turn an insulating oxide or halide with moments into a metal.", "The magnetic orders were compared without spin–orbit coupling, which is strong on Os, and can change which is lowest.", "r²SCAN can give a metal moments that are too large, or that the real one lacks, and can choose the wrong order."], "caution": "The crystal's structure or ground state is in some doubt; see the notes after the results.", "structure": {"origin_choice": 2, "cell": {"a": 10.088}, "sites": [["K", "8a", 0.125, 0.125, 0.125], ["Os", "16d", 0.5, 0.5, 0.5], ["O", "48f", 0.433, 0.125, 0.125]], "relaxed_in": "r²SCAN", "starting_structure": "a measured one from the Crystallography Open Database"}, "values": {"filled_shells": {"K 3p": {"electrons_per_atom": 6.0, "centre_eV": -13.7, "lower_mark_eV": -13.8, "upper_mark_eV": -13.6}, "Os 5d": {"electrons_per_atom": 5.2, "centre_eV": -5.02, "lower_mark_eV": -8.4, "upper_mark_eV": -0.5}, "O 2p": {"electrons_per_atom": 4.8, "centre_eV": -4.52, "lower_mark_eV": -7.9, "upper_mark_eV": -1.8}}, "states_at_the_fermi_level_per_eV_per_atom": 0.25, "mean_states_per_eV_per_atom_in_ranges_from_the_fermi_level": {"−1.5 to 0 eV": 0.37, "−0.3 to 0 eV": 0.34, "0 to 0.3 eV": 0.37, "0 to 1.5 eV": 0.41}, "shares_at_the_fermi_level_percent": {"Os 5d": 50, "O 2p": 47, "the rest": 3}, "states_at_the_fermi_level_per_eV_per_atom_of_its_element": {"Os 5d": 0.57, "O 2p": 0.18}}, "ground_state": {"method": "r²SCAN", "program": "our DFT code", "energy_above_hull_meV_per_atom": 20, "magnetic_order": "antiferromagnetic"}, "notes_on_the_results": {"notes": ["Within 1.5 eV of the Fermi level the density of states, per eV and atom and averaged over about 0.1 eV, is highest (0.93) at −0.70 eV. It stays above half of that from −0.88 to −0.28 eV. Unaveraged, it is under 0.002, as in a gap or a very light band, from about −1.98 to −1.23 eV.", "The remaining notes are on the crystal's structure and ground state.", "The crystal lies 20 meV per atom above another structure of this formula, one from the Materials Project in space group P-1.", "In its magnetic order, a distortion shifts atoms by up to 0.09 Å, which is averaged out in the structure that is given.", "Spin–orbit coupling takes the ground state's density of states at the Fermi level from 0.25 to 0.33 per eV per atom."]}, "run_times": {"this_property": ["Our DFT code, r²SCAN single point with density of states (36 atoms, 100 k-points, 567-point k-mesh for the density of states, spin-polarised): 4.7 min on 16 vCPUs (AMD EPYC)."]}}